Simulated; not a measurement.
{"formula": "Y6BiSe3S2", "space_group": "C2/m", "property": "orbital make-up of the electronic states", "method": {"name": "r²SCAN, with Löwdin's projections of the states", "program": "our DFT code", "known_error": "In our tests on 61 crystals, our DFT code and VASP agreed within 0.05 eV on a centre and 1 point on a share nine times in ten, but another choice of orbitals often changes a share by 10 to 60% of itself, and typically moves a centre by 0.1 eV, or by 0.3 for an early metal's d and 0.7 for a metal's p."}, "notes": ["Our DFT code projects the states on free atoms' orbitals, made orthogonal by Löwdin's method, and our own script averages over energy, so counts and shares are approximate.", "A shell's centre is the mean energy of the middle 80% of its filled states, over all its element's atoms, and its marks are the means around their 10% and 90% points. Its count includes its share of the bonds, so a formally empty shell has one too.", "Energies are from the Fermi level, and states are counted down to −17 eV. A shell may have gaps between its marks, so its centre is a mean and needn't be a level. Weight in a distant band can pull a mark far out, and the centre too.", "Densities of states are of both spins, and are converged to about 5%, except beside narrow peaks and in dips. Those at the Fermi level are averaged over about 0.1 eV, so beside a steep edge they take in its tail.", "The rest of the states lies in shells that aren't named, such as most elements' outer s, or in no orbital, as between the atoms. Most metals' empty p shells aren't projected on, so their neighbours' counts and shares take in part of that weight.", "The d shell of Y is wide enough to take in part of the neighbours' states, so its weight in the filled states and at the Fermi level can be too high.", "These states are calculated without spin–orbit coupling, which would split Bi 6p and Se 4p."], "values": {"filled_shells": {"Y 4d": {"electrons_per_atom": 2.1, "centre_eV": null, "lower_mark_eV": null, "upper_mark_eV": -0.4}, "Bi 6s": {"electrons_per_atom": 1.5, "centre_eV": -11.75, "lower_mark_eV": -11.9, "upper_mark_eV": -11.0}, "Bi 6p": {"electrons_per_atom": 3.8, "centre_eV": -3.01, "lower_mark_eV": -4.9, "upper_mark_eV": -1.9}, "Se 4p": {"electrons_per_atom": 4.7, "centre_eV": -5.02, "lower_mark_eV": -6.2, "upper_mark_eV": -3.9}, "S 3p": {"electrons_per_atom": 4.6, "centre_eV": -5.69, "lower_mark_eV": -6.5, "upper_mark_eV": -4.8}}, "states_at_the_fermi_level_per_eV_per_atom": 0.44, "mean_states_per_eV_per_atom_in_ranges_from_the_fermi_level": {"−1.5 to 0 eV": 0.27, "−0.3 to 0 eV": 0.34, "0 to 0.3 eV": 0.49, "0 to 1.5 eV": 0.65}, "shares_at_the_fermi_level_percent": {"Y 4d": 83, "Se 4p": 4, "S 3p": 2, "Bi 6p": 2, "the rest": 8}, "states_at_the_fermi_level_per_eV_per_atom_of_its_element": {"Y 4d": 0.72, "Bi 6s": 0.005, "Bi 6p": 0.11, "Se 4p": 0.074, "S 3p": 0.057}}, "structure": {"cell": {"a": 17.842, "b": 4.089, "c": 8.217, "beta": 103.47}, "sites": [["Y", "4i", 0.1733, 0, 0.5728], ["Y", "4i", 0.1745, 0, 0.111], ["Y", "4i", 0.49, 0, 0.7291], ["Bi", "2a", 0, 0, 0], ["Se", "2c", 0, 0, 0.5], ["Se", "4i", 0.3378, 0, 0.1668], ["S", "4i", 0.3314, 0, 0.6614]], "relaxed_in": "r²SCAN", "starting_structure": "a calculated one from the Alexandria database"}, "ground_state": {"method": "r²SCAN", "program": "our DFT code", "energy_above_hull_meV_per_atom": 55, "magnetic_order": "none"}, "notes_on_the_results": {"notes": ["Part of Y 4d lies far down, among the s bands, which pull its lower mark down to −10.5 eV, and can pull its centre too, which comes out at −3.69 eV, so neither is given as a value.", "Within 1.5 eV of the Fermi level the density of states, per eV and atom and averaged over about 0.1 eV, is highest (0.91) at the upper end of that range. Within 1.5 eV of the Fermi level it is lowest (0.13) at the lower end of that range."]}, "run_times": {"this_property": ["Our DFT code, r²SCAN single point with density of states (12 atoms, 405 k-points, 2,601-point k-mesh for the density of states): 92 s on 16 vCPUs (AMD EPYC)."]}}